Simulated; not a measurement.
{"formula": "BaCrO4", "space_group": "Pnma", "property": "dielectric response", "method": {"name": "r²SCAN perturbation theory, at 0 K", "program": "dft", "known_error": "In our tests against measurements, in r²SCAN, electronic permittivities under 5, in transition metals' compounds, were typically 10% off (4 crystals)."}, "notes": ["The indices and the reflectance, at normal incidence, hold well below the gap and above the vibrations, and the polarisability is by Clausius and Mossotti's relation. A single permittivity is a mean over directions, and the single index and the reflectance follow from the mean electronic permittivity. The principal indices are listed lowest first, and the birefringence is their spread.", "Tensors have x along a and y in the plane of a and b, and a Born tensor is that of the atom at its site's listed position, with a row for each direction of the field. An element's sites are numbered in the structure's order.", "The listed frequencies are harmonic, at Γ and transverse, with each degenerate set given once, and a negative one is imaginary. Stability away from Γ wasn't calculated.", "The remaining notes are on the crystal's structure and ground state.", "In a chromate or an alkali metal's vanadate, the gap in r²SCAN can be too wide, as four were by 15 to 23% in our tests."], "values": {"static_permittivity": null, "electronic_permittivity": 3.44, "ionic_permittivity": null, "refractive_index": 1.86, "principal_refractive_indices": [1.852, 1.856, 1.86], "birefringence": 0.008, "reflectance_below_the_gap": 0.09, "electronic_polarisability_Å3_per_formula_unit": 9.9, "static_permittivity_tensor": null, "electronic_permittivity_tensor": [[3.46, 0, 0], [0, 3.45, 0], [0, 0, 3.43]], "born_charges_e": [{"site": "Ba", "mean": 2.94, "tensor": [[3.08, 0, -0.48], [0, 2.75, 0], [-0.36, 0, 2.99]]}, {"site": "Cr", "mean": 3.04, "tensor": [[3.0, 0, 0.22], [0, 3.11, 0], [-0.03, 0, 2.99]]}, {"site": "O1", "mean": -1.44, "tensor": [[-1.49, 0, 0.89], [0, -0.8, 0], [1.05, 0, -2.03]]}, {"site": "O2", "mean": -1.4, "tensor": [[-2.55, 0, 0.83], [0, -0.65, 0], [0.82, 0, -1.01]]}, {"site": "O3", "mean": -1.57, "tensor": [[-1.02, 0.15, -0.2], [0.11, -2.21, 0.89], [-0.11, 0.83, -1.47]]}], "infrared_active_frequencies_cm-1": [-35, 73, 98, 102, 109, 125, 126, 142, 167, 188, 191, 346, 371, 374, 390, 401, 415, 421, 429, 889, 904, 911, 930, 938, 956, 1005], "permittivity_that_each_adds": null, "other_optical_frequencies_cm-1": [28, 36, 43, 48, 56, 67, 70, 95, 109, 109, 115, 121, 122, 123, 133, 135, 145, 145, 159, 161, 175, 175, 358, 359, 368, 368, 380, 386, 408, 412, 417, 419, 426, 444, 888, 906, 913, 917, 917, 923, 937, 945, 973], "highest_polar_longitudinal_frequency_cm-1": 1015}, "measured": ["Measured: refractive index 1.96 (hashemite, at 589 nm, orthorhombic)."], "structure": {"cell": {"a": 9.104, "b": 5.534, "c": 7.335}, "sites": [["Ba", "4c", 0.1836, 0.25, 0.1558], ["Cr", "4c", 0.058, 0.25, 0.6938], ["O", "4c", 0.1824, 0.25, 0.5335], ["O", "4c", 0.3908, 0.25, 0.8858], ["O", "8d", 0.0815, 0.0092, 0.8222]], "relaxed_in": "r²SCAN", "starting_structure": "a calculated one from the Materials Project"}, "ground_state": {"method": "r²SCAN", "program": "dft", "energy_above_hull_meV_per_atom": 0, "magnetic_order": "none"}, "notes_on_the_results": {"notes": ["The static permittivity is too unsure to count as a result. A vibration at Γ is imaginary, at 35i cm⁻¹, so in r²SCAN the crystal would distort, unless zero-point motion or heat holds it. The ions' response holds only at a minimum. Moving the atoms along the vibration at 35i cm⁻¹ would lower the space group to Pna2_1. From the electrons and the real vibrations alone, the static permittivity would be 10.3 along a, 6.55 along b and 9.21 along c, with a mean of 8.69.", "The lowest optical vibration's kinetic energy is 66% O and 24% Ba, and the highest one's 67% O and 33% Cr.", "By site, the lowest vibration's kinetic energy is 25% O1, 24% Ba, 21% O2 and 20% O3.", "The structure's symmetry forbids piezoelectricity."]}, "run_times": {"this_property": ["r²SCAN DFPT Γ-point phonons, permittivity and Born charges with their ground state (24 atoms, 24 k-points, further k-points of its own for the field's response): 55 s on 16 vCPUs (AMD EPYC)."]}}